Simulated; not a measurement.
{"formula": "AgPt2Se3", "space_group": "P-3m1", "property": "lattice thermal conductivity", "of": {"temperature_K": 300}, "method": {"name": "the phonons' Boltzmann equation with three-phonon, four-phonon and isotope scattering, and wave-like tunnelling between branches, on forces from r²SCAN", "program": "The DFT code, phono3py 4.13 and FourPhonon 1.3, with our own scripts for the force constants", "known_error": "In our test of r²SCAN near 300 K on 44 crystals that are bonded in three dimensions, it lay typically 13% above single crystals' measured values and 50% above polycrystals', and one in ten was off by a factor of 2."}, "notes": ["The crystal is taken as perfectly ordered, and any mixing of its elements on one kind of site, as in a solid solution, would usually lower the conductivity, and greatly if their masses differ widely.", "The conductivity is a mean over directions, for the perfect lattice as it is at 0 K, whether or not that survives to this temperature.", "The force constants were fitted to the forces in 90 randomly displaced supercells, with Born charges found by perturbation theory with r²SCAN.", "The strongest bonds set the cubic forces' share, which says little of a loosely held atom.", "The carriers' medians are weighted by the heat that each mode carries, and that of the free path needn't be the product of the other two. These medians follow whichever modes still carry the heat, so more scattering can raise them.", "The carriers' speed along a direction is only its part that way, and the figures that name no direction are of the mean.", "Branches are counted from the lowest at each wavevector.", "The phonons' mesh has 891 wavevectors, and a listed mode's share of the heat is that of all its equivalent wavevectors together. The modes nearest Γ also stand for the longer waves that the mesh misses, so their shares, and those of the lowest frequencies, depend on the mesh. The four-phonon rates are sampled at random, so the lifetime and share of a mode that is scattered mostly that way can be far off.", "Tunnelling between branches is in the conductivity, and is left out of the shares of the heat and of the medians.", "An element's sites are numbered in the order in which the structure lists them.", "Wavevectors q are in the reciprocal axes of the conventional cell.", "The values leave out spin–orbit coupling.", "The remaining notes are on the crystal's structure and ground state.", "r²SCAN puts Cu's and Ag's filled d levels too high, so such a compound's gap is typically 0.6 to 1.1 eV too narrow, and can close."], "structure": {"cell": {"a": 7.42, "c": 5.248}, "sites": [["Ag", "2d", "1/3", "2/3", 0.3497], ["Pt", "1a", 0, 0, 0], ["Pt", "3e", 0.5, 0, 0], ["Se", "6i", 0.1729, 0.8271, 0.7605]], "relaxed_in": "r²SCAN", "starting_structure": "a calculated one, made by putting other elements into a structure from the Materials Project or the Crystallography Open Database and relaxing it with the learned potential PET-OMat"}, "values": {"conductivity_W_per_m_K": 2.1, "conductivity_by_axis_W_per_m_K": {"a": 2.8, "b": 2.8, "c": 0.72}, "isotopically_pure_conductivity_W_per_m_K": 2.1, "conductivity_in_100_nm_grains_W_per_m_K": 1.6, "conductivity_by_axis_within_one_100_nm_grain_W_per_m_K": {"a": 2.2, "b": 2.2, "c": 0.53}, "frequency_below_which_heat_is_carried_in_100_nm_grains_cm-1": {"50%": 42, "90%": 155}, "percent_of_heat_by_the_lowest_three_branches_in_100_nm_grains": 59, "lattice_thermal_diffusivity_mm2_per_s": 1.1, "isochoric_heat_capacity_MJ_per_m3_K": 1.9, "heat_carriers": {"median_free_path_nm": 17, "median_speed_km_per_s": 1.5, "median_lifetime_ps": 11, "percent_of_heat_capacity_that_carries_half_the_heat": 1.7}, "heat_carriers_along_the_best_direction": {"median_speed_km_per_s": 1.3, "median_lifetime_ps": 10, "percent_of_heat_capacity_that_carries_half_the_heat": 1.1}, "heat_carriers_along_the_worst_direction": {"median_speed_km_per_s": 1.0, "median_lifetime_ps": 14, "percent_of_heat_capacity_that_carries_half_the_heat": 0.4}, "frequency_below_which_heat_is_carried_cm-1": {"50%": 35, "90%": 132}, "percent_of_heat_by_frequency_cm-1": {"0 to 20": 18, "20 to 40": 40, "40 to 60": 15, "60 to 80": 9, "80 to 100": 6, "100 to 120": 1, "120 to 140": 3, "140 to 160": 1, "160 to 180": 2, "180 to 200": 3, "over 200": 2}, "percent_of_heat_by_branch": {"1": 16, "2": 32, "3": 19, "4": 3, "5": 3, "6": 4, "7 to 36": 23}, "modes_that_carry_the_most_heat": [{"branch": 2, "at": "q = (1/9, 0, 0)", "equivalent_wavevectors": 6, "frequency_cm-1": 11, "speed_km_per_s": 2.0, "lifetime_ps": 120, "percent_of_heat": 4.7}, {"branch": 3, "at": "q = (1/9, 0, 0)", "equivalent_wavevectors": 6, "frequency_cm-1": 20, "speed_km_per_s": 3.5, "lifetime_ps": 35, "percent_of_heat": 4.3}, {"branch": 1, "at": "q = (1/9, 0, 1/11)", "equivalent_wavevectors": 6, "frequency_cm-1": 11, "speed_km_per_s": 1.6, "lifetime_ps": 100, "percent_of_heat": 2.5}, {"branch": 3, "at": "q = (1/9, 1/9, 0)", "equivalent_wavevectors": 6, "frequency_cm-1": 34, "speed_km_per_s": 3.2, "lifetime_ps": 24, "percent_of_heat": 1.9}, {"branch": 2, "at": "q = (2/9, 0, 1/11)", "equivalent_wavevectors": 6, "frequency_cm-1": 21, "speed_km_per_s": 1.8, "lifetime_ps": 80, "percent_of_heat": 1.9}, {"branch": 3, "at": "q = (1/9, 1/9, 1/11)", "equivalent_wavevectors": 12, "frequency_cm-1": 36, "speed_km_per_s": 2.9, "lifetime_ps": 13, "percent_of_heat": 1.6}, {"branch": 2, "at": "q = (1/9, 0, 1/11)", "equivalent_wavevectors": 6, "frequency_cm-1": 12, "speed_km_per_s": 1.6, "lifetime_ps": 73, "percent_of_heat": 1.6}, {"branch": 3, "at": "q = (0, 1/9, 1/11)", "equivalent_wavevectors": 6, "frequency_cm-1": 23, "speed_km_per_s": 2.8, "lifetime_ps": 20, "percent_of_heat": 1.5}], "heat_capacity_weighted_anharmonic_linewidth_percent_of_frequency": 1.5, "cubic_forces_at_classical_thermal_displacements_percent_of_harmonic": 18, "four_phonon_percent_of_heat_carrying_phonons_scattering": 18, "tunnelling_percent_of_conductivity": 7}, "ground_state": {"method": "r²SCAN", "program": "dft", "energy_above_hull_meV_per_atom": 0, "magnetic_order": "none"}, "notes_on_the_results": {"notes": ["The conductivity would be 23% higher without four-phonon scattering, and 2% lower in the relaxation-time approximation.", "Our own correction for the longest sound waves, which phono3py's mesh samples poorly, gives 8% of the conductivity.", "The grains' walls are taken to scatter every phonon. The conductivity in grains includes 0.15 W/(m K) of tunnelling, which was calculated again with the walls' scattering added to the modes' widths. The values by axis within one grain include tunnelling.", "Tunnelling isn't calculated again for the mean values without four-phonon scattering and with one isotope of each element, but is held at 0.15 W/(m K).", "By the fitted force constants, the lowest optical mode at Γ is 58 cm⁻¹, moving the atoms mostly perpendicular to c, with 57% of its kinetic energy on Ag, 31% on Pt (25% on Pt2) and 12% on Se; and the lowest mode of the waves that double the cell, at A, is 16 cm⁻¹, moving the atoms mostly perpendicular to c, with 53% of its kinetic energy on Pt (41% on Pt2 and 12% on Pt1), 31% on Se and 16% on Ag. Under 40 cm⁻¹ the fit can be off by tens of cm⁻¹, and can hide a weak instability. A mode can be low because its atoms are heavy, so these shares needn't show which atom is held most loosely.", "A separate calculation of its harmonic spectrum, by frozen waves, found no imaginary mode at its own wavevectors."]}, "run_times": {"this_property": ["Drawing of randomly displaced supercells: 1 s on 4 vCPUs (AMD EPYC).", "r²SCAN single point, 94 runs: from 20 s (36 atoms, 40 k-points) to 1.9 min (60 atoms, 36 k-points) on 16 vCPUs (AMD EPYC), summing to 65 min.", "r²SCAN DFPT permittivity and Born charges with their ground state (12 atoms, 175 k-points, 7×7×7 k-mesh for the density and further k-points of its own for the field's response): 2.5 min on 16 vCPUs (AMD EPYC).", "phono3py and FourPhonon, phonon Boltzmann transport with three-phonon scattering and randomly sampled four-phonon processes, after a fit of force constants to given forces (12 atoms, 891 three-phonon q-points): 2.9 min on 16 vCPUs (AMD EPYC).", "Together these used 19 vCPU-hours."]}}